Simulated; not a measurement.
{"formula": "FeZrSbO6", "space_group": "P312", "property": "piezoelectric response", "method": {"name": "r²SCAN+U (U = 2.5 eV on Fe), from the Berry phases and stresses of strained cells, the Born charges and the vibrations at Γ, at 0 K, with those charges from Berry phases, and with the electronic permittivity in HSE06, in its magnetic order", "program": "dft", "known_error": "In our tests of r²SCAN on three crystals like wurtzite, d₃₃ was 2 to 20% from the measured one, and a soft crystal's coefficients, or those whose electrons' and atoms' parts largely cancel, can be much further off; none of those tests was on a magnet."}, "notes": ["Perturbation theory here doesn't take r²SCAN with spin, so the electronic permittivity, on which k² and g rest in part, is HSE06's. In our tests HSE06's electronic permittivity was 5% below the measured one in MnO, and 7 to 25% below PBEsol+U's in four oxides.", "The coefficients are the independent ones of one domain, in Voigt's notation, with x along a and y in the plane of a and b. e is for a held strain, and d for a free crystal. Both change sign in the inverted crystal.", "The values leave out spin–orbit coupling.", "The remaining notes are on the crystal's structure and ground state.", "In our tests on oxides, the gap in r²SCAN with a U missed measured ones by 0.5 eV on average, and was about as often too wide as too narrow.", "r²SCAN+U can choose the wrong magnetic order, or give one to a crystal that really has none."], "caution": "Some of these results are doubtful; see the notes after them.", "values": {"largest_longitudinal_e_C_per_m2": 0.01, "largest_longitudinal_d_pC_per_N": 0.0, "largest_shear_d_pC_per_N": 0.1, "size_of_hydrostatic_d_pC_per_N": 0.0, "largest_longitudinal_g_mV_m_per_N": 0.1, "largest_thickness_coupling_k2_percent": 0.0, "largest_shear_thickness_coupling_k2_percent": 0.0, "largest_clamped_film_e31f_C_per_m2": 0.02, "largest_harvesting_figure_GPa": 0.0, "e_C_per_m2": {"e14": 0.02, "e22": -0.01}, "d_pC_per_N": {"d14": 0.1, "d22": 0.0}, "elastic_constants_GPa": {"C11": 354, "C12": 158, "C13": 149, "C33": 264, "C44": 134, "C15": -18.9}}, "structure": {"cell": {"a": 5.119, "c": 4.589}, "sites": [["Fe", "1a", 0, 0, 0], ["Zr", "1d", "1/3", "2/3", 0.5], ["Sb", "1e", "2/3", "1/3", 0], ["O", "6l", 0.3395, 0.011, 0.2357]], "relaxed_in": "r²SCAN+U (U = 2.5 eV on Fe)", "starting_structure": "a calculated one, made by putting other elements into a structure from the Materials Project or the Crystallography Open Database and relaxing it with the learned potential PET-OMat"}, "ground_state": {"method": "r²SCAN+U", "program": "dft", "energy_above_hull_meV_per_atom": 53, "magnetic_order": "antiferromagnetic"}, "notes_on_the_results": {"notes": ["The longitudinal e is largest in size along the lattice's [1 −1 0], at −0.01 C/m². Of that, +0.01 comes from the electrons with the atoms held, and −0.02 from the atoms' shifts.", "A plate's most nearly longitudinal thickness vibration has a coupling k² of under 0.1%, however the plate is cut. A shear thickness vibration's k² is under 0.1% in any cut.", "In a film that its substrate holds in the plane, the transverse coefficient e₃₁,f, which is the charge on its faces for a stretch in the plane, is up to 0.02 C/m² in size, with the film's normal along the lattice's [1 −1 0]. The harvesting figure e₃₁,f²/ε is under 0.1 GPa.", "In size, the largest longitudinal d is 0.0 pC/N, along the lattice's [1 −1 0]. The largest voltage coefficient g of a plate with electrodes on its faces, which is d over the free crystal's permittivity, both along its normal, is 0.1 mV m/N, along the lattice's [1 −1 0]. The largest shear coefficient of any cut is 0.1 pC/N in size, with the field along (x, y, z) = (−0.99, 0.00, 0.16), and the shear in the plane normal to the field. The crystal isn't polar, so an equal pressure on all sides gives no polarisation.", "No total e here reaches 0.1 C/m², and two programs' values can differ by 0.02 C/m², so e and the figures that follow from it are rough.", "For comparison, the crystal was relaxed again and calculated wholly in PBEsol, with a U of 3.5 eV on Fe. Its volume there is 0.3% smaller. Its gap on the k-mesh is then 1.91 eV. That gives a largest longitudinal e of 0.01 C/m² and d of 0.0 pC/N. That relaxation, and any run in PBEsol with phonons or Berry phases, count in this record's times, but not in its values."]}, "run_times": {"this_property": ["r²SCAN+U finite-difference Γ-point phonons with their ground state (18 atoms, 75 k-points, spin-polarised): 6.5 min on 16 vCPUs (Intel Xeon).", "r²SCAN+U single point with Berry-phase polarisation, 2 runs (18 atoms, spin-polarised): 48 s (144 k-points) and 51 s (75 k-points) on 4 vCPUs (Intel Xeon).", "r²SCAN+U single point with Berry-phase polarisation, 13 runs (18 atoms, spin-polarised): from 17 s to 54 s (both of those: 144 k-points) on 16 vCPUs, summing to 7.7 min.", "HSE06 single point (18 atoms, 32 k-points, spin-polarised): 28 s on 16 vCPUs (AMD EPYC).", "HSE06 DFPT permittivity and Born charges with their ground state (18 atoms, 32 k-points, further k-points of its own for the field's response, spin-polarised): 4.3 min on 32 vCPUs (Intel Xeon).", "PBEsol+U single point, 2 runs (18 atoms, spin-polarised): 21 s (48 k-points) and 44 s (256 k-points) on 4 vCPUs (Intel Xeon).", "PBEsol+U relaxation (18 atoms, 48 k-points, spin-polarised, 5 steps): 29 s on 4 vCPUs (Intel Xeon).", "PBEsol+U single point with band energies, 3 runs (18 atoms, 256 k-points, spin-polarised): from 21 s (bands at 52 k-points) to 46 s (bands at 25 k-points) on 16 vCPUs (Intel Xeon), summing to 89 s.", "PBEsol+U DFPT Γ-point phonons, permittivity and Born charges with their ground state (18 atoms, 75 k-points, further k-points of its own for the field's response, spin-polarised): 2.2 min on 16 vCPUs (Intel Xeon).", "PBEsol+U single point with Berry-phase polarisation (18 atoms, 196 k-points, spin-polarised): 31 s on 4 vCPUs (Intel Xeon).", "PBEsol+U single point with Berry-phase polarisation, 4 runs (18 atoms, 196 k-points, spin-polarised): 11 to 30 s each on 16 vCPUs, summing to 80 s.", "Together these used 7.8 vCPU-hours."]}}